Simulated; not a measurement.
{"series": "Ions by the loss of CF3 from AlHₙ(CF3), in the gas", "what_changes": "the number of H ligands, n", "about": "These values are gathered from the members' own records, and the series may have further members that aren't given here. A pair of members is compared in the methods that have both. The methods disagree on it if two put it in opposite orders, each by more than any stated margin, and it's otherwise too close to tell if one is within that margin. Signs are counted likewise. A percentage is null where the mean size is within the margin. Agreement between methods doesn't show that they're right.", "quantities": [{"quantity": "the threshold at 0 K of dissociative attachment, with the electron on what is lost, in eV", "methods_and_checks": ["A threshold is the least energy that an electron has to bring for the parts at rest, with no barrier or resonance calculated, and a negative one means that the step gives out energy. Single points in PySCF, in a triple-zeta basis with diffuse functions (quadruple zeta for CCSD(T)), on ωB97X-D3(BJ) structures, with a shared spin–orbit shift and, unless the value is vertical, zero-point energy. A member may never have been made. Each ion has the lowest form that any start reached. Other isomers weren't searched for, and may lie lower. Thresholds of attachment aren't checked against measurements."], "members": [{"member": "e⁻ + Al(CF3) → Al + CF3⁻", "ωB97M-V": 1.37, "PBE0-D3(BJ)": 1.35, "r²SCAN-D4": 1.27, "B2GP-PLYP-D3(BJ)": 1.35, "CCSD(T)": 1.33}, {"member": "e⁻ + AlH(CF3) → AlH + CF3⁻", "ωB97M-V": -0.03, "PBE0-D3(BJ)": 0.39, "r²SCAN-D4": 0.49, "B2GP-PLYP-D3(BJ)": 0.22, "CCSD(T)": 0.1}, {"member": "e⁻ + AlH2(CF3) → AlH2 + CF3⁻", "ωB97M-V": 1.68, "PBE0-D3(BJ)": 1.66, "r²SCAN-D4": 1.58, "B2GP-PLYP-D3(BJ)": 1.68, "CCSD(T)": 1.66}], "agreement": {"margin": 0.05, "all methods": {"on_each_member's_sign": {"agree": 2, "disagree": 0, "too_close_to_tell": 1}, "on_each_pair's_order": {"agree": 3, "disagree": 0}}, "PBE0-D3(BJ) against ωB97M-V": {"on_each_member's_sign": {"agree": 2, "disagree": 0, "too_close_to_tell": 1}, "on_each_pair's_order": {"agree": 3, "disagree": 0}, "mean_difference": 0.127, "mean_absolute_difference_as_percent_of_the_mean_size": 14.9, "mean_absolute_difference_in_changes_between_members_as_percent_of_their_mean_size": 25.7}, "r²SCAN-D4 against ωB97M-V": {"on_each_member's_sign": {"agree": 2, "disagree": 0, "too_close_to_tell": 1}, "on_each_pair's_order": {"agree": 3, "disagree": 0}, "mean_difference": 0.107, "mean_absolute_difference_as_percent_of_the_mean_size": 23.4, "mean_absolute_difference_in_changes_between_members_as_percent_of_their_mean_size": 36.3}, "B2GP-PLYP-D3(BJ) against ωB97M-V": {"on_each_member's_sign": {"agree": 2, "disagree": 0, "too_close_to_tell": 1}, "on_each_pair's_order": {"agree": 3, "disagree": 0}, "mean_difference": 0.0767, "mean_absolute_difference_as_percent_of_the_mean_size": 8.8, "mean_absolute_difference_in_changes_between_members_as_percent_of_their_mean_size": 15.8}, "CCSD(T) against ωB97M-V": {"on_each_member's_sign": {"agree": 2, "disagree": 0, "too_close_to_tell": 1}, "on_each_pair's_order": {"agree": 3, "disagree": 0}, "mean_difference": 0.0233, "mean_absolute_difference_as_percent_of_the_mean_size": 6.2, "mean_absolute_difference_in_changes_between_members_as_percent_of_their_mean_size": 9.9}}}, {"quantity": "the threshold at 0 K of dissociative ionisation, in eV", "methods_and_checks": ["A threshold is the least energy that an electron has to bring for the parts at rest, with no barrier or resonance calculated, and a negative one means that the step gives out energy. Single points in PySCF, in a triple-zeta basis with diffuse functions (quadruple zeta for CCSD(T)), on ωB97X-D3(BJ) structures, with a shared spin–orbit shift and, unless the value is vertical, zero-point energy. A member may never have been made. Each ion has the lowest form that any start reached. Other isomers weren't searched for, and may lie lower. The check that follows covers only the members that are marked as within it. On 16 measured thresholds of dissociative ionisation (of halomethanes, three hydrides and three carbonyls), ωB97M-V is off by a mean of 0.25 eV (2.1%), which passes the limit of 3% that was set beforehand, as do its trends."], "members": [{"member": "e⁻ + Al(CF3) → Al⁺ + CF3 + 2 e⁻", "ωB97M-V": 8.87, "PBE0-D3(BJ)": 8.94, "r²SCAN-D4": 8.93, "B2GP-PLYP-D3(BJ)": 8.88, "CCSD(T)": 9.06}, {"member": "e⁻ + AlH(CF3) → AlH⁺ + CF3 + 2 e⁻", "ωB97M-V": 10.01, "PBE0-D3(BJ)": 10.02, "r²SCAN-D4": 10.01, "B2GP-PLYP-D3(BJ)": 9.98, "CCSD(T)": 10.15}, {"member": "e⁻ + AlH2(CF3) → AlH2⁺ + CF3 + 2 e⁻", "ωB97M-V": 10.49, "PBE0-D3(BJ)": 10.37, "r²SCAN-D4": 10.37, "B2GP-PLYP-D3(BJ)": 10.39, "CCSD(T)": 10.52}], "agreement": {"margin": 0.05, "all methods": {"on_each_member's_sign": {"agree": 3, "disagree": 0}, "on_each_pair's_order": {"agree": 3, "disagree": 0}}, "PBE0-D3(BJ) against ωB97M-V": {"on_each_member's_sign": {"agree": 3, "disagree": 0}, "on_each_pair's_order": {"agree": 3, "disagree": 0}, "mean_difference": -0.0133, "mean_absolute_difference_as_percent_of_the_mean_size": 0.7, "mean_absolute_difference_in_changes_between_members_as_percent_of_their_mean_size": 11.7}, "r²SCAN-D4 against ωB97M-V": {"on_each_member's_sign": {"agree": 3, "disagree": 0}, "on_each_pair's_order": {"agree": 3, "disagree": 0}, "mean_difference": -0.02, "mean_absolute_difference_as_percent_of_the_mean_size": 0.6, "mean_absolute_difference_in_changes_between_members_as_percent_of_their_mean_size": 11.1}, "B2GP-PLYP-D3(BJ) against ωB97M-V": {"on_each_member's_sign": {"agree": 3, "disagree": 0}, "on_each_pair's_order": {"agree": 3, "disagree": 0}, "mean_difference": -0.04, "mean_absolute_difference_as_percent_of_the_mean_size": 0.5, "mean_absolute_difference_in_changes_between_members_as_percent_of_their_mean_size": 6.8}, "CCSD(T) against ωB97M-V": {"on_each_member's_sign": {"agree": 3, "disagree": 0}, "on_each_pair's_order": {"agree": 3, "disagree": 0}, "mean_difference": 0.12, "mean_absolute_difference_as_percent_of_the_mean_size": 1.2, "mean_absolute_difference_in_changes_between_members_as_percent_of_their_mean_size": 9.9}}}, {"quantity": "the threshold at 0 K of dissociative attachment, with the electron on what remains, in eV", "methods_and_checks": ["A threshold is the least energy that an electron has to bring for the parts at rest, with no barrier or resonance calculated, and a negative one means that the step gives out energy. Single points in PySCF, in a triple-zeta basis with diffuse functions (quadruple zeta for CCSD(T)), on ωB97X-D3(BJ) structures, with a shared spin–orbit shift and, unless the value is vertical, zero-point energy. A member may never have been made. Each ion has the lowest form that any start reached. Other isomers weren't searched for, and may lie lower. Thresholds of attachment aren't checked against measurements."], "members": [{"member": "e⁻ + Al(CF3) → Al⁻ + CF3", "ωB97M-V": 2.89, "PBE0-D3(BJ)": 2.35, "r²SCAN-D4": 2.19, "B2GP-PLYP-D3(BJ)": 2.7, "CCSD(T)": 2.66}, {"member": "e⁻ + AlH(CF3) → AlH⁻ + CF3", "ωB97M-V": 1.75, "PBE0-D3(BJ)": 1.56, "r²SCAN-D4": 1.57, "B2GP-PLYP-D3(BJ)": 1.76, "CCSD(T)": 1.66}, {"member": "e⁻ + AlH2(CF3) → AlH2⁻ + CF3", "ωB97M-V": 2.41, "PBE0-D3(BJ)": 2.16, "r²SCAN-D4": 2.16, "B2GP-PLYP-D3(BJ)": 2.41, "CCSD(T)": 2.31}], "agreement": {"margin": 0.05, "all methods": {"on_each_member's_sign": {"agree": 3, "disagree": 0}, "on_each_pair's_order": {"agree": 2, "disagree": 0, "too_close_to_tell": 1}}, "PBE0-D3(BJ) against ωB97M-V": {"on_each_member's_sign": {"agree": 3, "disagree": 0}, "on_each_pair's_order": {"agree": 3, "disagree": 0}, "mean_difference": -0.327, "mean_absolute_difference_as_percent_of_the_mean_size": 13.9, "mean_absolute_difference_in_changes_between_members_as_percent_of_their_mean_size": 30.7}, "r²SCAN-D4 against ωB97M-V": {"on_each_member's_sign": {"agree": 3, "disagree": 0}, "on_each_pair's_order": {"agree": 2, "disagree": 0, "too_close_to_tell": 1}, "mean_difference": -0.377, "mean_absolute_difference_as_percent_of_the_mean_size": 16.0, "mean_absolute_difference_in_changes_between_members_as_percent_of_their_mean_size": 45.6}, "B2GP-PLYP-D3(BJ) against ωB97M-V": {"on_each_member's_sign": {"agree": 3, "disagree": 0}, "on_each_pair's_order": {"agree": 3, "disagree": 0}, "mean_difference": -0.06, "mean_absolute_difference_as_percent_of_the_mean_size": 2.8, "mean_absolute_difference_in_changes_between_members_as_percent_of_their_mean_size": 17.5}, "CCSD(T) against ωB97M-V": {"on_each_member's_sign": {"agree": 3, "disagree": 0}, "on_each_pair's_order": {"agree": 3, "disagree": 0}, "mean_difference": -0.14, "mean_absolute_difference_as_percent_of_the_mean_size": 6.0, "mean_absolute_difference_in_changes_between_members_as_percent_of_their_mean_size": 12.3}}}]}